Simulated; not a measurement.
{"formula": "Bi10Mo3O24", "space_group": "C2", "property": "effective masses", "method": {"name": "r²SCAN without spin–orbit coupling or phonons, as the bare bands' conductivity masses, averaged over each edge's carriers at 300 K", "program": "The DFT code and BoltzTraP2 26.3.1"}, "notes": ["A carrier's mass is the harmonic mean over directions.", "The distance to the next band is the least at one k-point, among the states within 0.1 eV of the edge.", "Spin–orbit coupling on its heavy atoms can change the masses markedly.", "Coordinates of k are in the reciprocal axes of the conventional cell.", "The remaining notes are on the crystal's structure and ground state.", "With spin–orbit coupling a gap in r²SCAN is usually too narrow, so it needn't be nearer the real one than the gap without."], "caution": "Some of these results are doubtful; see the notes after them.", "values": {"electron_mass_mₑ": 3.9, "electron_masses_by_direction_mₑ": {"along c": 2.7, "along b": 4.2, "normal to the bc plane": 6.4}, "electron_density_of_states_mass_mₑ": 4.3, "effective_density_of_conduction_states_at_300_K_per_cm3": 2.3e+20, "conduction_bottom_at": "near k = (0.73, 0, −0.52)", "distance_to_the_next_conduction_band_eV": 0.0, "hole_mass_mₑ": 9.2, "hole_masses_by_direction_mₑ": {"along a": 5.3, "along b": 14, "normal to the ab plane": 16}, "hole_density_of_states_mass_mₑ": 11, "effective_density_of_valence_states_at_300_K_per_cm3": 9.1e+20, "valence_top_at": "near k = (0.73, 0, −0.52)", "distance_to_the_next_valence_band_eV": 0.01}, "structure": {"cell": {"a": 23.734, "b": 5.658, "c": 8.729, "beta": 95.89}, "sites": [["Bi", "4c", 0.0367, 0.0003, 0.324], ["Bi", "4c", 0.0759, 0.5, 0.5907], ["Bi", "4c", 0.1483, 0.4789, 0.2475], ["Bi", "4c", 0.1929, 0.9182, 0.5458], ["Bi", "4c", 0.2397, 0.4764, 0.8126], ["Mo", "2a", 0, 0.5169, 0], ["Mo", "4c", 0.1265, 0.9575, 0.9251], ["O", "2b", 0, 0.2047, 0.5], ["O", "2b", 0, 0.7186, 0.5], ["O", "4c", 0.0102, 0.3472, 0.8353], ["O", "4c", 0.06, 0.6987, 0.0512], ["O", "4c", 0.0757, 0.892, 0.7666], ["O", "4c", 0.1029, 0.2669, 0.405], ["O", "4c", 0.1086, 0.1364, 0.0813], ["O", "4c", 0.1084, 0.7557, 0.4247], ["O", "4c", 0.171, 0.7153, 0.9892], ["O", "4c", 0.1757, 0.1386, 0.8372], ["O", "4c", 0.1757, 0.5725, 0.6438], ["O", "4c", 0.222, 0.7493, 0.3478], ["O", "4c", 0.2231, 0.2642, 0.313]], "relaxed_in": "r²SCAN", "starting_structure": "a calculated one from the Materials Project"}, "ground_state": {"method": "r²SCAN", "program": "dft", "energy_above_hull_meV_per_atom": 0, "magnetic_order": "none"}, "notes_on_the_results": {"notes": ["The remaining notes are on the crystal's structure and ground state.", "The ground state's band edges weren't searched for again with spin–orbit coupling, so its gap with that may be too wide.", "Without spin–orbit coupling, a wide gap in r²SCAN of an oxide of Bi is typically within about 10% of the measured edge of absorption."], "on_the_method": {"known_error": "We have no test on bands as narrow as its electrons' and holes', whose masses depend strongly on the functional, and whose real carriers often hop as small polarons."}}, "run_times": {"this_property": ["r²SCAN single point with band energies, 6 runs (37 atoms, 25 k-points): from 19 s (bands at 1 k-point) to 3.6 min (bands at 320 k-points) on 16 vCPUs (AMD EPYC), summing to 12 min.", "BoltzTraP2, band interpolation and Boltzmann transport (37 atoms, 10 bands, 528 irreducible k-points): 4 s on 4 vCPUs (Intel Xeon).", "Together these used 3.3 vCPU-hours."]}}